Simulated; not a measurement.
{"step": "SiH2I2* → SiHI2* + H*", "covered_by": "iPr-dad*, 1 in the cell, or 0.6 a nm²", "abbreviations": {"iPr-dad": "1,4-diisopropyl-1,4-diazabutadiene, C8H16N2"}, "face": "NiSi(111)", "about": "Part of a network of reactions for the thermal atomic layer deposition of NiSi on itself. The slab was cut from the crystal at rev-vdW-DF2's lattice (a = 5.156, b = 3.364, c = 5.600 Å), and is 8.2 Å thick, with its lowest 57% of atoms held and Ni and Si outermost. In rev-vdW-DF2 it had the lowest surface energy, by only 1 to 3%, of 39 endings of 9 low-index faces that aren't polar, each in its smallest cell, at chemical potentials midway between those of the film's equilibria with its two neighbouring solids. In rev-vdW-DF2's tests of this slab with Cl, CO and an adatom, a finer k-mesh than the energies' moved an energy of adsorption by up to 0.01 eV (0.8%), a wider cell (where the site was the same) by 0.009 eV (0.7%), and more held layers by 0.03 eV (2.3%), where the percentages are of those energies' mean size.", "method": "Plane-wave PAW DFT in our DFT code. rev-vdW-DF2 made the structures and vibrations, from starts that learned potentials proposed, and r²SCAN+rVV10, optB88-vdW and RPBE are single points on those structures. optB88-vdW is close kin to rev-vdW-DF2, so their agreement shows little. RPBE has no dispersion, so it binds large fragments too weakly, to the slab and to each other. A star marks what is adsorbed. Energies are electronic, with no zero-point energy unless they say so. PET-MAD ran with D3 dispersion. The slab is Ni56Si64, with its lowest 68 atoms held, in a cell of 1.54 nm² by 27.5 Å, with a dipole correction. Its k-mesh is 2×2 shifted for structures and 3×3 shifted for energies, which are extrapolated from a Gaussian smearing of 0.2 eV. Each energy had a search for lower electronic states. rev-vdW-DF2's also tested for a magnet, and the other methods have spin only where it found one. In a bond or a structure the slab's atoms are marked (s) and the layer's (l), and z is from the slab's highest atom under the layer alone. Atoms count as bonded within 1.22 times the sum of their covalent radii plus 0.1 Å, and hollows of different stacking aren't told apart. Wavenumbers are with the slab held still, so by the reduced mass the stretch of a bond to one of its atoms is too low, by up to about half where that atom is much the lighter. The layer is held still too, so the stretch of a heavy atom's bond to one of its light atoms can be several times too low. The layer's copies are spectators, and whatever the equation names is added to them. Every structure has that same count, which stay whole on the slab but are arranged anew, and its energy is taken against the layer alone, as its own search arranged it, which needn't be the lowest way. What is added can squeeze the spectators into the rest of a small cell, which can cost more than on a wide face at this coverage. Only a metal atom that is added, bare or in a complex, may bond to spectators, and not if one of its ligands is their like. Any other bond to one counts as another species, and so as another step. Whether such a layer would form, or last at a process's temperature, isn't tested here. Each reactant and product is at its lowest found, in a cell of its own with the whole layer. But SiH2I2* was sought by landing the free molecule, so a lower form may lie behind a barrier. A path may pass through such a form, and the values still count from the given one.", "the_layer_alone_in_rev-vdW-DF2": {"copies_by_their_bonds": {"C to 1 Si; N to 1 Si (×2)": 1}}, "search": "The learned potential PET-MAD began 18 scans and 40 guesses with the bonds half made, tried tops in 112 further arrangements of the spectators, and refined the lowest. DFT tried 3 of its lowest paths, and a lower one may exist. Moves between sites, of the spectators too, are taken to be faster than the step.", "known_errors": ["Against 15 barriers of small molecules on Ru, Rh, Ir and NiAl, derived from measurements (three are those of functionals that match molecular beams, one of them RPBE), the mean absolute error was 0.41 eV (46% of the mean size) in rev-vdW-DF2, 0.50 (55%) in r²SCAN+rVV10, 0.35 (39%) in optB88-vdW and 0.16 (18%) in RPBE. On average rev-vdW-DF2 put the 7 from the gas 0.56 eV (77%) too low, the 5 splittings on the surface 0.29 eV (31%) too low and the 3 recombinations 0.28 eV (22%) too high. In rev-vdW-DF2, 29 differences between them of over 0.2 eV (0.87 on average) were 58% off, and 86% had the right sign. So rev-vdW-DF2 missed our pass mark (0.2 eV and 25%, with differences under 50% off and 85% right in sign). RPBE met it. Trends between faces are barely tested. No measured case had a halogen, a precursor or a large ligand, or was on Mo or a silicide.", "That check is of clean faces. Among spectators only two values were checked, water's binding among O on Ru and CO's barrier to burning among O on Rh (with 0.44 of a layer, against the measured 0.5), and the mean absolute error was 0.18 eV (20% of the mean size) in rev-vdW-DF2, 0.33 (37%) in r²SCAN+rVV10, 0.18 (21%) in optB88-vdW and 0.27 (30%) in RPBE. These are too few for a pass.", "A lower arrangement may exist. A fragment that is no step's reactant has seldom had such a start.", "Of 161 random states and tops on covered faces, a search twice as long from another seed found one lower by over 0.1 eV for 29 (18%), by 1.12 eV at most, and only a higher one for 25. It found one for 1 of the 2 that had none.", "In 14 random cases with no spin in the narrower cells, VASP's r²SCAN+rVV10 gave the saddles' heights over their two ends within 0.008 eV of this program's on average (1.0% of their mean size), and 0.04 eV at worst."], "outcome": "The top is a saddle that was converged on DFT's forces, with a negative curvature along its mode. DFT relaxations from its two sides gave the structures before and after it. Those could stop at 0.05 eV/Å, so either may be a shelf and no true minimum.", "top_above_the_reactants_eV": {"covered": {"rev-vdW-DF2": 1.18, "r²SCAN+rVV10": 1.37, "optB88-vdW": 1.26, "RPBE": 1.26, "range": "0.19 eV, 15% of their mean size (0.19 eV without RPBE)"}}, "top_above_the_free_molecule_eV": {"covered": {"rev-vdW-DF2": -0.77, "r²SCAN+rVV10": -0.84, "optB88-vdW": -0.72, "RPBE": 0.67, "range": "1.51 eV, 201% of their mean size (0.12 eV without RPBE)", "signs": "differ, but only by RPBE's"}}, "top_above_the_products_eV": {"covered": {"rev-vdW-DF2": 1.29, "r²SCAN+rVV10": 1.46, "optB88-vdW": 1.44, "RPBE": 1.67, "range": "0.38 eV, 26% of their mean size (0.17 eV without RPBE)"}}, "reaction_energy_eV": {"covered": {"rev-vdW-DF2": -0.1, "r²SCAN+rVV10": -0.09, "optB88-vdW": -0.18, "RPBE": -0.41, "range": "0.32 eV, 164% of their mean size (0.09 eV without RPBE)", "signs": "agree"}}, "entrance": "PET-MAD pressed the molecule through the layer onto the slab and lifted it off in several ways, and DFT relaxed only the highest point of the lowest one or two, with the height of its centre held and springs that keep its bonds from stretching far, which can raise it. A point whose layer then moved by over 0.8 Å is passed over, so the easiest way in may be lower. It lay 4.3 Å from the slab, and at -0.41 eV against the free molecule in rev-vdW-DF2. So no clear barrier over the gas was seen, but the potential may hide one further in. The layer moved by up to 0.5 Å in that relaxation, so a point further in may lie higher.", "rates": {"about": "By transition-state theory, at kT/h over the highest in free energy of the top and the two sides, with no tunnelling, diffusion or count of equivalent paths. Where two fragments meet, a constant is per site, and is to be multiplied by both coverages. The adsorbate's atoms vibrate harmonically on a rigid slab, with imaginary modes and those under 50 cm⁻¹ raised to that, which understates the entropy of what is loosely bound. They leave out the layer's own vibrations and the entropy of its arrangements.", "°C": [200, 300, 400], "forward": {"rev-vdW-DF2_zero_point_change_to_the_top_eV": -0.11, "rev-vdW-DF2_prefactor_over_the_top_at_300_°C_per_s": "5.8e+12", "log10_rate_constant_per_s": {"rev-vdW-DF2": [1.3, 3.4, 4.8], "r²SCAN+rVV10": [-0.7, 1.7, 3.4], "optB88-vdW": [0.5, 2.7, 4.2], "RPBE": [0.5, 2.7, 4.2], "range": [2.0, 1.7, 1.4], "range_without_RPBE": [2.0, 1.7, 1.4]}}, "backward": {"rev-vdW-DF2_zero_point_change_to_the_top_eV": -0.11, "rev-vdW-DF2_prefactor_over_the_top_at_300_°C_per_s": "8.0e+12", "log10_rate_constant_per_s": {"rev-vdW-DF2": [0.3, 2.6, 4.2], "r²SCAN+rVV10": [-1.5, 1.1, 2.9], "optB88-vdW": [-1.4, 1.2, 3.0], "RPBE": [-3.8, -0.8, 1.3], "range": [4.1, 3.4, 2.9], "range_without_RPBE": [1.8, 1.5, 1.3]}}, "from_the_gas": {"about": "Of an ideal gas that is trapped at every collision, and then either leaves or takes this step, on 15 sites a nm². It assumes a free way to where the path begins, which may be a ready hole in the layer, so the real chance may be orders of magnitude lower.", "collisions_per_site_and_s_at_10_Pa": [4800.0, 4400.0, 4000.0], "log10_chance_per_collision_if_the_way_in_is_free": {"rev-vdW-DF2": [0.0, 0.0, 0.0], "r²SCAN+rVV10": [0.0, 0.0, 0.0], "optB88-vdW": [0.0, 0.0, 0.0], "RPBE": [-10.9, -9.6, -8.6], "range": [10.9, 9.6, 8.6], "range_without_RPBE": [0.0, 0.0, 0.0]}}}, "in_rev-vdW-DF2": {"apart": {"SiH2I2*": "I to 1 Si (×2); Si to 1 Si", "H*": "H to 1 Si", "SiHI2*": "Si to 1 Si"}, "along_the_path": {"before": {"eV_against_the_top_on_the_structures_mesh": -1.18, "parting_Si2–H3_Å": 1.49, "bonded": "I to 1 Si (×2); Si to 1 Si"}, "top": {"eV_against_the_top_on_the_structures_mesh": 0.0, "parting_Si2–H3_Å": 2.23, "bonded": "I to 1 Ni and 1 Si; Si to 1 Si; H to 1 Ni; I to 1 Si"}, "after": {"eV_against_the_top_on_the_structures_mesh": -1.8, "parting_Si2–H3_Å": 5.36, "bonded": "I to 1 Ni and 1 Si; Si to 1 Ni and 3 Si; H to 1 Ni and 1 Si; I to 1 Si"}}, "at_the_top": {"bonds_to_the_slab_Å": {"I1–Si(s)": [2.73], "I1–Ni(s)": [2.89], "Si2–Si(s)": [2.4], "H3–Ni(s)": [1.56], "I5–Si(s)": [2.66]}, "own_bonds_Å": {"I1–Si2": 2.81, "Si2–H4": 1.53, "Si2–I5": 2.88}, "bader_charge_e": -0.65, "bader_charges_e": {"I1": -0.32, "Si2": 0.85, "H3": -0.15, "H4": -0.64, "I5": -0.39}, "work_function_eV": {"the_layer_alone": 3.88, "with_it": 4.0}, "wavenumbers_cm-1": "99i 35 42 54 74 87 97 174 224 320 471 500 625 1398 1921", "to_the_nearest_spectators_Å": ["I1–H(l) 3.18"], "structure_Å": "I1 0.00 0.00 2.32; Si2 -2.79 -0.33 2.19; H3 -2.77 -2.25 1.04; H4 -3.05 0.92 3.03; I5 -5.56 -1.09 2.35; Ni(s) -0.44 -1.14 -0.29; Si(s) 0.84 0.81 -0.14; Si(s) -2.50 0.07 -0.16; Ni(s) -2.80 -2.35 -0.52; Si(s) -5.02 -2.10 -0.05; H(l) 2.47 1.98 2.06"}}, "notes": ["Some of the clean face's values are from a cell of another width.", "The clean face's top is no saddle.", "Past the top further bonds part, to give SiH* + H* + 2 I*, so the path doesn't end at the equation's products."], "doubts": ["Some of these results are doubtful; see the notes after them."], "notes_on_the_results": {"doubts": ["In rev-vdW-DF2 2 of 7 starts of SiH2I2* didn't stay as they were. The lowest of those became SiH2I* + I*, 0.12 eV below the given state, which may be short-lived.", "In rev-vdW-DF2 1 of 5 starts of SiHI2* on the clean face didn't stay as they were. The lowest of those became SiI2* + H*, 0.13 eV below the given state, which may be short-lived."]}, "run_times": ["a search for a fragment's layers with the learned potential PET-MAD (276 atoms): 7,691 s on 16 vCPUs (AMD EPYC).", "anneals by molecular dynamics, and relaxations with a learned potential, and not DFT (146 atoms): 81 s on one shared H100.", "relaxations with a learned potential, and not DFT (146 atoms): 2 s on one shared H100.", "rev-vdW-DF2 relaxation of a slab in our DFT code, 4 runs (146 atoms): 213 to 655 s each on 16 vCPUs (AMD EPYC).", "rev-vdW-DF2 single point on a slab in our DFT code, with a search for lower electronic states, 3 runs (146 to 151 atoms): 67 to 1,435 s each on 16 vCPUs (AMD EPYC, Intel Xeon).", "a search for a fragment's poses with the learned potential PET-MAD (125 atoms): 638 s on 16 vCPUs (Intel Xeon).", "a search for a step's saddles with the learned potential PET-MAD, 2 runs (125 to 151 atoms): 3,175 to 3,736 s each on 16 vCPUs (AMD EPYC).", "a search for a fragment's poses among spectators with the learned potential PET-MAD (151 atoms): 1,196 s on 16 vCPUs (Intel Xeon).", "rev-vdW-DF2 search for a saddle and its ends in our DFT code, with the learned potential PET-MAD choosing the steps (151 atoms): 8,304 s on 16 vCPUs (Intel Xeon).", "r²SCAN+rVV10 single point on a slab in our DFT code, with a search for lower electronic states, 2 runs (146 to 151 atoms): 491 to 879 s each on 16 vCPUs (AMD EPYC, Intel Xeon).", "optB88-vdW single point on a slab in our DFT code, with a search for lower electronic states, 2 runs (146 to 151 atoms): 128 to 136 s each on 16 vCPUs (AMD EPYC, Intel Xeon).", "RPBE single point on a slab in our DFT code, with a search for lower electronic states, 2 runs (146 to 151 atoms): 86 to 229 s each on 16 vCPUs (AMD EPYC, Intel Xeon).", "rev-vdW-DF2 force constants of an adsorbate by finite differences in our DFT code (151 atoms): 1,114 s on 16 vCPUs (Intel Xeon)."]}